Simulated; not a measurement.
{"formula": "Gd2Mo2C3", "space_group": "C2/m", "property": "plasma frequency and Fermi velocity", "method": {"name": "r²SCAN", "program": "The DFT code and BoltzTraP2 26.3.1", "known_error": "In our tests on 28 metals, its plasma frequencies missed the measured ones by 13% in the median and were mostly too high, most of all in the magnets Fe and FeSn, at 1.7 and 2.6 times the measured."}, "notes": ["BoltzTraP2 interpolated the bands from 1985 irreducible k-points. The sums over the Fermi surface are at 300 K, without spin–orbit coupling. The plasma frequency is Drude's, unscreened. All electrons are taken to have one mean free path λ, which isn't calculated. Correlations that make electrons heavier are left out.", "These are the figures of the magnetic order that is given, and can change much with that order.", "The remaining notes are on the crystal's structure and ground state.", "r²SCAN can choose the wrong magnetic order in a metal."], "caution": "The crystal's structure or ground state is in some doubt; see the notes after the results.", "values": {"plasma_frequency_eV": 2.53, "rms_fermi_velocity_1e5_m_per_s": 4.15, "resistivity_times_mean_free_path_1e-16_ohm_m2": 34.0, "lowest_plasma_frequency_eV": 1.66, "highest_plasma_frequency_eV": 3.06, "resistivity_times_mean_free_path_along_best_axis_1e-16_ohm_m2": 25.0, "resistivity_times_mean_free_path_along_worst_axis_1e-16_ohm_m2": 64.2}, "structure": {"cell": {"a": 11.896, "b": 3.365, "c": 5.773, "beta": 113.6}, "sites": [["Gd", "4i", 0.3917, 0, 0.1809], ["Mo", "4i", 0.1587, 0, 0.3238], ["C", "2a", 0, 0, 0], ["C", "4i", 0.2497, 0, 0.73]], "relaxed_in": "r²SCAN", "starting_structure": "a measured one from the Crystallography Open Database"}, "ground_state": {"method": "r²SCAN", "program": "dft", "energy_above_hull_meV_per_atom": 0, "magnetic_order": "antiferromagnetic"}, "notes_on_the_results": {"notes": ["The plasma frequency is 3.06 eV at 23° from [101], 2.67 along b and 1.66 at 18° from [10−1], with a root mean square of 2.53. On their own k-mesh, these sums have 0.22 states per eV and atom at the Fermi level.", "The resistivity times λ is 25.0 × 10⁻¹⁶ Ω m² at 20° from [101], 30.5 along b and 64.2 at 21° from [10−1], with a harmonic mean of 34.0.", "The remaining notes are on the crystal's structure and ground state.", "Learned potentials relaxed some other structures of this formula and put them higher, and DFT didn't calculate them, so one may still be lower."]}, "run_times": {"this_property": ["r²SCAN single point with band energies, 11 runs (14 atoms, 450 k-points, spin-polarised): from 37 s (bands at 320 k-points) to 61 s (bands at 496 k-points) on 16 vCPUs, summing to 8.7 min.", "BoltzTraP2, band interpolation and Boltzmann transport, 4 runs (14 atoms, 14 bands): from 3 s (113 irreducible k-points) to 19 s (1,985 irreducible k-points) on 4 vCPUs (AMD EPYC), summing to 32 s.", "Together these used 2.4 vCPU-hours."]}}